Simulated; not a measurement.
{"material": "HfO2 with Fe on 12.5% of the cation sites and compensating vacancies on 3.12% of the O sites, stress-free", "wanted": "its permittivity, stiffness and piezoelectric constants", "series": ["HfO2 with 4 X on cation sites and 2 anion vacancies, in a cell of 32 formula units, stress-free: the element X changes", "Fluorite oxides with 4 Fe on cation sites and 2 anion vacancies, in a cell of 32 formula units, stress-free: the host changes", "HfO2 with 2n Fe on cation sites and n anion vacancies, in a cell of 32 formula units, stress-free: the number n changes"], "method": "Plane-wave PAW DFT in our DFT code, at 0 K, in a neutral periodic cell of 32 formula units, Hf28Fe4O62, with a smooth cutoff centred at 570 eV (510 in HSE06). Structures were searched with the learned potential PET-MAD, and relaxed on the forces of r²SCAN+rVV10. The cations are in one fixed quasi-random arrangement. Vacancies and guest anions are on the lowest sites that a search of each stress-free phase found. The search for the tetragonal phase leans against forms in which Hf and Zr lose their eighth bond, so such a form can lie lower. The cell's edges are relaxed and its angles held, but for the monoclinic one. The moments of Fe start high and parallel, and there is no Hubbard U. Values in r²SCAN, PBEsol, LDA and HSE06 are each relaxed again in that functional, on its own lattice. Gaps are between the last filled and the first empty level on four k-points that include Γ, after a search for lower electronic states. Optical permittivities and Born charges are by perturbation theory, on k-points that our DFT code refines. The ions' harmonic response, the stiffness and the Berry phases are by finite differences on the k-point (¼, ¼, ¼), and in HSE06 on those four points.", "definitions": "Permittivities are relative and at fixed strain, stiffnesses are at fixed field, and piezoelectric constants are the proper ones. All are those of one domain, with no part from moving walls, hopping defects or a change of phase. Axes 1, 2 and 3 are x, y and z, which lie along or near each cell's a, b and c. In the polar phase a is the long axis, and c points along the polarisation as counted from the fluorite structure. The tetragonal phase has a cell like the fluorite's, and its fourfold axis is that of its largest shift, which is usually a. d33f is along c, with the plane across it clamped. A mean is a third of the trace. The effective polar frequency is that at which one vibration with all the Born charges' strength would give the ions' part of the permittivity. The shifts are means along axis 3, for a field or a strain along it, and linearity is tested only there. Coordinations are Hoppe's effective ones.", "known_errors": ["Mean errors of r²SCAN+rVV10 against measurements at room temperature, with marks that were set beforehand: monoclinic and polar fluorites' static permittivity, 17% on 4 values (mark 25%); bulk yttria-stabilised zirconia's static permittivity, 21% on 4 values (mark 20%) and 44% on 1 change with doping, which misses; doped tetragonal and cubic films' static permittivity, 41% on 6 values (mark 25%), which misses; yttria-stabilised zirconia's optical permittivity, 9% on 1 value (mark 10%).", "For HfO2 and its alloys alone, the sizes were off by these amounts: static permittivity −31 to +145% (8 values).", "For ZrO2 and its alloys alone, the sizes were off by these amounts: static permittivity −11 to +27% (6 values); optical permittivity +9% (1 value).", "Laboratories differ by up to about half on these permittivities. Stiffnesses, piezoelectric constants, strained films and uncompensated vacancies weren't checked against measurements.", "Against denser k-meshes, in one or two doped cells, the semilocal permittivities, stiffnesses and e33 moved by 0.2% at most, and the shears' e by under 2%, but the one k-point splits tetragonal HfO2's two equal principal values by up to 6%.", "In 16 polar cells VASP, along our DFT code's patterns of shifts, differed on average by 2.9% in the ions' part of ε33, 3.7% in e33 and 0.6% in C33.", "In 3 doped hafnias, the standard deviation between two or three quasi-random arrangements was 0 to 2% in the monoclinic phase's mean static permittivity, 1 to 5% in the polar one's, 18 to 39% in the tetragonal one's and 7 to 43% in e33.", "In 5 doped zirconias, the standard deviation between two or three quasi-random arrangements was 0 to 1% in the monoclinic phase's mean static permittivity, 1 to 10% in the polar one's, 2 to 7% in the tetragonal one's and 3 to 32% in e33."], "doubts": ["Some of these results are doubtful; see the notes after them."], "phases": {"polar orthorhombic (Pca2₁)": {"mean_static_permittivity": {"r²SCAN+rVV10": 23.1, "r²SCAN": 23.5, "PBEsol": 25.1, "HSE06": 22.4}, "static_permittivity_11_22_33": {"r²SCAN+rVV10": [20.4, 23.1, 26.0], "r²SCAN": [20.2, 23.9, 26.3], "PBEsol": [21.4, 25.3, 28.4], "HSE06": [19.2, 22.8, 25.3]}, "mean_optical_permittivity": {"r²SCAN+rVV10": 4.89, "r²SCAN": 4.85, "PBEsol": 5.44, "HSE06": 4.46}, "e33_C_per_m2": {"r²SCAN+rVV10": -1.14, "r²SCAN": -1.24, "PBEsol": -1.22, "HSE06": -1.34}, "e31_C_per_m2": {"r²SCAN+rVV10": -1.4, "r²SCAN": -1.76, "PBEsol": -1.54, "HSE06": -1.85}, "e32_C_per_m2": {"r²SCAN+rVV10": -1.25, "r²SCAN": -1.35, "PBEsol": -1.42, "HSE06": -1.35}, "e15_C_per_m2": {"r²SCAN+rVV10": -0.14, "r²SCAN": -0.2, "PBEsol": -0.14, "HSE06": -0.23}, "e24_C_per_m2": {"r²SCAN+rVV10": 0.48, "r²SCAN": 0.44, "PBEsol": 0.47, "HSE06": 0.35}, "d33_pm_per_V": {"r²SCAN+rVV10": -1.6, "r²SCAN": -1.8, "PBEsol": -1.7, "HSE06": -2.1}, "d31_pm_per_V": {"r²SCAN+rVV10": -3.0, "r²SCAN": -4.6, "PBEsol": -3.7, "HSE06": -5.0}, "d32_pm_per_V": {"r²SCAN+rVV10": -1.9, "r²SCAN": -1.7, "PBEsol": -2.5, "HSE06": -1.5}, "d15_pm_per_V": {"r²SCAN+rVV10": -1.8, "r²SCAN": -3.3, "PBEsol": -2.5, "HSE06": -4.1}, "d24_pm_per_V": {"r²SCAN+rVV10": 6.1, "r²SCAN": 5.4, "PBEsol": 6.3, "HSE06": 4.1}, "d33f_pm_per_V": {"r²SCAN+rVV10": -3.02, "r²SCAN": -3.34, "PBEsol": -3.47, "HSE06": -3.6}, "C11_C22_C33_GPa": {"r²SCAN+rVV10": [320, 369, 371], "r²SCAN": [303, 366, 368], "PBEsol": [304, 347, 351], "HSE06": [299, 373, 371]}, "C23_C13_C12_GPa": {"r²SCAN+rVV10": [122, 88, 120], "r²SCAN": [121, 81, 114], "PBEsol": [118, 89, 117], "HSE06": [121, 76, 113]}, "C44_C55_C66_GPa": {"r²SCAN+rVV10": [78, 65, 94], "r²SCAN": [77, 59, 91], "PBEsol": [72, 56, 88], "HSE06": [79, 56, 91]}, "Hill_bulk_and_shear_moduli_GPa": {"r²SCAN+rVV10": [190, 92], "r²SCAN": [184, 89], "PBEsol": [182, 85], "HSE06": [183, 90]}, "gap_eV": {"r²SCAN+rVV10": 1.58, "r²SCAN": 1.63, "PBEsol": 0.54, "LDA": 0.21, "HSE06": 3.6}, "lattice_constants_A": {"r²SCAN+rVV10": [5.222, 5.003, 5.044], "r²SCAN": [5.244, 5.016, 5.06], "PBEsol": [5.225, 5.004, 5.043], "LDA": [5.172, 4.961, 4.997], "HSE06": [5.245, 5.019, 5.063]}, "no_value": {"LDA": "Its gap is under 0.3 eV, so no response was calculated."}, "what_explains_them_in_r²SCAN+rVV10": {"volume_per_cation_site_A3": 32.94, "density_g_per_cm3": 9.787, "by_element": {"Fe": {"coordination": 5.2, "bond_A": 2.005, "bader_charge_e": 1.87, "mean_born_charge_e": 3.64, "shift_against_O_pm_per_MV_per_cm": 1.16, "shift_against_O_pm_per_percent_of_strain": -0.61}, "Hf": {"coordination": 6.5, "bond_A": 2.119, "bader_charge_e": 2.72, "mean_born_charge_e": 5.19, "shift_against_O_pm_per_MV_per_cm": 0.86, "shift_against_O_pm_per_percent_of_strain": -0.86}, "O": {"coordination": 3.3, "bond_A": 2.106, "bader_charge_e": -1.35, "mean_born_charge_e": -2.58}}, "largest_shear_stress_that_the_held_shape_leaves_GPa": 1.4, "anions'_mean_polar_shift_A": 0.215, "moment_muB": 20.0, "vacancies'_and_guest_anions'_sites": [{"what": "anion vacancy", "bonded_sites": ["Fe", "Hf", "Hf"], "nearest_dopant_A": 2.1, "nearest_vacancy_A": 2.7}, {"what": "anion vacancy", "bonded_sites": ["Fe", "Hf", "Hf"], "nearest_dopant_A": 2.1, "nearest_vacancy_A": 2.7}], "effective_polar_frequency_per_cm": 291, "ions'_part_of_the_permittivity_33": {"linear": 21.1, "between fields of ±1 MV/cm": 21.2}, "with_the_ions_clamped": {"e33_C_per_m2": 0.49, "C33_GPa": 442}, "ions'_part_of_e33_C_per_m2": {"linear": -1.63, "between strains of ±0.5%": -1.64}}}, "tetragonal (P4₂/nmc)": {"mean_static_permittivity": {"r²SCAN+rVV10": 25.5, "r²SCAN": 26.5, "PBEsol": 27.8, "LDA": 26.3, "HSE06": 25.6}, "static_permittivity's_principal_values": {"r²SCAN+rVV10": [21.7, 26.4, 28.3], "r²SCAN": [22.5, 27.5, 29.5], "PBEsol": [24.0, 27.9, 31.5], "LDA": [22.9, 26.2, 29.7], "HSE06": [21.9, 26.4, 28.7]}, "mean_optical_permittivity": {"r²SCAN+rVV10": 4.92, "r²SCAN": 4.89, "PBEsol": 5.46, "LDA": 5.52, "HSE06": 4.5}, "Hill_bulk_and_shear_moduli_GPa": {"r²SCAN+rVV10": [219, 87]}, "gap_eV": {"r²SCAN+rVV10": 1.67, "r²SCAN": 1.71, "PBEsol": 0.7, "LDA": 0.42, "HSE06": 3.65}, "lattice_constants_A": {"r²SCAN+rVV10": [5.109, 5.037, 5.074], "r²SCAN": [5.127, 5.05, 5.086], "PBEsol": [5.11, 5.037, 5.073], "LDA": [5.063, 4.994, 5.029], "HSE06": [5.126, 5.051, 5.087]}, "share_of_Hf_and_Zr_with_eight_bonds_of_those_that_vacancies_allow": {"r²SCAN+rVV10": 0.33, "r²SCAN": 0.33, "PBEsol": 0.29, "LDA": 0.33, "HSE06": 0.29}, "what_explains_them_in_r²SCAN+rVV10": {"volume_per_cation_site_A3": 32.64, "density_g_per_cm3": 9.876, "by_element": {"Fe": {"coordination": 4.4, "bond_A": 1.948, "bader_charge_e": 1.84, "mean_born_charge_e": 3.5, "shift_against_O_pm_per_MV_per_cm": 0.88}, "Hf": {"coordination": 6.7, "bond_A": 2.13, "bader_charge_e": 2.73, "mean_born_charge_e": 5.24, "shift_against_O_pm_per_MV_per_cm": 0.85}, "O": {"coordination": 3.3, "bond_A": 2.109, "bader_charge_e": -1.35, "mean_born_charge_e": -2.59}}, "largest_shear_stress_that_the_held_shape_leaves_GPa": 1.3, "anions'_mean_tetragonal_shift_along_a_b_c_A": [0.25, 0.04, 0.07], "moment_muB": 20.0, "vacancies'_and_guest_anions'_sites": [{"what": "anion vacancy", "bonded_sites": ["Fe", "Fe", "Hf", "Hf"], "nearest_dopant_A": 2.1, "nearest_vacancy_A": 3.2}, {"what": "anion vacancy", "bonded_sites": ["Fe", "Hf", "Hf", "Hf"], "nearest_dopant_A": 2.1, "nearest_vacancy_A": 3.2}], "effective_polar_frequency_per_cm": 275, "ions'_part_of_the_permittivity_33": {"linear": 21.3, "between fields of ±1 MV/cm": 21.3}}}, "monoclinic (P2₁/c)": {"mean_static_permittivity": {"r²SCAN+rVV10": 17.7, "r²SCAN": 18.1, "PBEsol": 19.2, "LDA": 18.4, "HSE06": 17.2}, "static_permittivity's_principal_values": {"r²SCAN+rVV10": [15.2, 18.1, 20.0], "r²SCAN": [15.6, 18.5, 20.3], "PBEsol": [16.4, 19.5, 21.8], "LDA": [15.6, 18.7, 21.0], "HSE06": [15.1, 17.5, 19.0]}, "mean_optical_permittivity": {"r²SCAN+rVV10": 4.73, "r²SCAN": 4.7, "PBEsol": 5.24, "LDA": 5.3, "HSE06": 4.32}, "Hill_bulk_and_shear_moduli_GPa": {"r²SCAN+rVV10": [206, 92]}, "gap_eV": {"r²SCAN+rVV10": 1.75, "r²SCAN": 1.78, "PBEsol": 0.71, "LDA": 0.42, "HSE06": 3.75}, "lattice_constants_A": {"r²SCAN+rVV10": [5.273, 5.087, 5.141], "r²SCAN": [5.295, 5.106, 5.147], "PBEsol": [5.275, 5.091, 5.142], "LDA": [5.224, 5.043, 5.102], "HSE06": [5.297, 5.116, 5.143]}, "what_explains_them_in_r²SCAN+rVV10": {"angles_deg": [90.0, 90.0, 99.3], "volume_per_cation_site_A3": 34.03, "density_g_per_cm3": 9.475, "by_element": {"Fe": {"coordination": 5.1, "bond_A": 1.995, "bader_charge_e": 1.87, "mean_born_charge_e": 3.65, "shift_against_O_pm_per_MV_per_cm": 0.68}, "Hf": {"coordination": 6.5, "bond_A": 2.116, "bader_charge_e": 2.71, "mean_born_charge_e": 5.13, "shift_against_O_pm_per_MV_per_cm": 0.5}, "O": {"coordination": 3.3, "bond_A": 2.103, "bader_charge_e": -1.35, "mean_born_charge_e": -2.55}}, "largest_shear_stress_that_the_held_shape_leaves_GPa": 1.3, "moment_muB": 20.0, "vacancies'_and_guest_anions'_sites": [{"what": "anion vacancy", "bonded_sites": ["Fe", "Hf", "Hf"], "nearest_dopant_A": 2.1, "nearest_vacancy_A": 5.5}, {"what": "anion vacancy", "bonded_sites": ["Fe", "Hf", "Hf"], "nearest_dopant_A": 2.0, "nearest_vacancy_A": 5.5}], "effective_polar_frequency_per_cm": 340, "ions'_part_of_the_permittivity_33": {"linear": 13.3, "between fields of ±1 MV/cm": 13.3}}}}, "changes": {"from": "HfO2, stress-free", "the polar phase's mean static permittivity": {"r²SCAN+rVV10": 2.2, "r²SCAN": 1.9, "PBEsol": 2.8, "HSE06": 1.6, "methods_agree_on_the_sign": "yes"}, "the polar phase's e33, in C/m²": {"r²SCAN+rVV10": 0.26, "r²SCAN": 0.03, "PBEsol": 0.12, "HSE06": -0.04, "methods_agree_on_the_sign": "no"}, "the polar phase's d33 with its plane clamped, in pm/V": {"r²SCAN+rVV10": 0.4, "r²SCAN": -0.24, "PBEsol": -0.05, "HSE06": -0.49, "methods_agree_on_the_sign": "no"}, "the tetragonal phase's mean static permittivity": {"r²SCAN+rVV10": -54.1, "r²SCAN": -95.6, "PBEsol": -57.6, "LDA": -29.9, "HSE06": -55.7, "methods_agree_on_the_sign": "yes"}, "the monoclinic phase's mean static permittivity": {"r²SCAN+rVV10": 0.4, "r²SCAN": 0.5, "PBEsol": 1.0, "LDA": 0.9, "HSE06": 0.2, "methods_agree_on_the_sign": "too close to tell"}}, "r²SCAN+rVV10_structure_of_the_polar_phase": {"cell_A": [[10.445, 0.0, 0.0], [0.0, 10.005, 0.0], [0.0, 0.0, 10.087]], "fractional_positions": {"Fe": "0.9995 0.9900 0.9894; 0.7860 0.4995 0.7431; 0.4687 0.5042 0.4861; 0.5021 0.2814 0.2703", "Hf": "0.9811 0.9910 0.5029; 0.0160 0.7590 0.7541; 0.0196 0.7650 0.2471; 0.9808 0.4898 0.0026; 0.9897 0.4959 0.4992; 0.0118 0.2540 0.7552; 0.0134 0.2542 0.2548; 0.7626 0.9848 0.7595; 0.7662 0.9799 0.2427; 0.7307 0.7389 0.9839; 0.7364 0.7542 0.4982; 0.7647 0.4879 0.2600; 0.7285 0.2697 0.0111; 0.7406 0.2746 0.5271; 0.4938 0.9810 0.9789; 0.4887 0.9950 0.5010; 0.5122 0.7360 0.7334; 0.5194 0.7577 0.2448; 0.4771 0.4848 0.0091; 0.5061 0.2648 0.7464; 0.2661 0.9907 0.7491; 0.2786 0.9972 0.2441; 0.2370 0.7576 0.0009; 0.2344 0.7643 0.4992; 0.2637 0.4914 0.7499; 0.2603 0.4913 0.2510; 0.2293 0.2540 0.0033; 0.2354 0.2597 0.5013", "O": "0.8629 0.8485 0.8739; 0.8832 0.8562 0.6269; 0.8716 0.8487 0.3753; 0.8972 0.8903 0.1222; 0.9347 0.5914 0.8261; 0.8201 0.5883 0.5659; 0.9364 0.5897 0.3176; 0.8155 0.5873 0.0781; 0.8581 0.3542 0.8789; 0.8972 0.3617 0.6281; 0.8646 0.3535 0.3819; 0.8815 0.3518 0.1308; 0.9233 0.0914 0.8390; 0.8200 0.0986 0.5921; 0.9134 0.0963 0.3308; 0.6096 0.8659 0.8589; 0.6355 0.8899 0.6180; 0.6225 0.9042 0.3666; 0.6435 0.8882 0.1072; 0.6801 0.6359 0.8156; 0.5686 0.6490 0.5582; 0.6849 0.6623 0.3171; 0.5636 0.6553 0.0683; 0.5909 0.3574 0.9034; 0.6565 0.3797 0.6679; 0.6170 0.3808 0.3946; 0.6234 0.3985 0.1402; 0.6676 0.1093 0.8970; 0.5781 0.1574 0.5788; 0.6937 0.1491 0.1724; 0.3666 0.8559 0.8731; 0.3848 0.8566 0.6217; 0.3718 0.8628 0.3711; 0.3952 0.8567 0.1189; 0.4315 0.5823 0.8268; 0.3204 0.5985 0.5753; 0.4318 0.5923 0.3131; 0.3102 0.5857 0.0723; 0.3529 0.3522 0.8763; 0.3875 0.3613 0.6238; 0.3601 0.3655 0.3793; 0.3797 0.3481 0.1321; 0.4353 0.0874 0.8119; 0.3216 0.0927 0.5701; 0.4497 0.1073 0.3228; 0.3378 0.0936 0.0642; 0.1172 0.8942 0.8783; 0.1332 0.8966 0.6268; 0.1172 0.9013 0.3763; 0.1517 0.8890 0.1307; 0.1841 0.6610 0.8212; 0.0698 0.6623 0.5739; 0.1822 0.6618 0.3244; 0.0635 0.6624 0.0693; 0.1095 0.3907 0.8762; 0.1380 0.3936 0.6248; 0.1143 0.3918 0.3749; 0.1288 0.3907 0.1259; 0.1800 0.1550 0.8237; 0.0686 0.1578 0.5724; 0.1855 0.1597 0.3173; 0.0599 0.1486 0.0756"}}, "notes_on_the_results": {"doubts": ["In PBEsol the polar phase's gap is under 0.6 eV, where a functional's error in the gap can weigh heavily on the responses.", "In every method the tetragonal cell has distorted with the cell's own period, and only 29 to 33% of the Hf and Zr that could have eight bonds keep them. That can halve its permittivity.", "In LDA the tetragonal phase's gap is under 0.6 eV, where a functional's error in the gap can weigh heavily on the responses.", "In LDA the monoclinic phase's gap is under 0.6 eV, where a functional's error in the gap can weigh heavily on the responses."]}, "run_times": ["one phase's search with PET-MAD, and its r²SCAN+rVV10 relaxations in our DFT code, 6 runs (94 atoms): 1,104 to 6,467 s each on 8 vCPUs (AMD EPYC).", "r²SCAN+rVV10 relaxations and responses to fields and strains, for 3 phases, in our DFT code (94 atoms): 524 s on one H200.", "the phases relaxed again in r²SCAN, in our DFT code, with steps from PET-MAD (94 atoms): 833 s on 8 vCPUs (AMD EPYC).", "r²SCAN relaxations and responses to fields and strains, for 3 phases, in our DFT code (94 atoms): 336 s on one H200.", "the phases relaxed again in PBEsol, in our DFT code, with steps from PET-MAD (94 atoms): 501 s on 8 vCPUs (AMD EPYC).", "PBEsol relaxations and responses to fields and strains, for 3 phases, in our DFT code (94 atoms): 220 s on one H200.", "the phases relaxed again in LDA, in our DFT code, with steps from PET-MAD (94 atoms): 376 s on 8 vCPUs (AMD EPYC).", "LDA relaxations and responses to fields and strains, for 3 phases, in our DFT code (94 atoms): 124 s on one H200.", "HSE06 relaxations and responses to fields and strains, for 3 phases, in our DFT code (94 atoms): 1,141 s on one H100."]}